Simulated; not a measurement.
{"formula": "ZrNbAu2Ge4", "space_group": "P4mm", "property": "electric field gradients and quadrupole couplings", "method": {"name": "r²SCAN", "program": "dft", "known_error": "These runs use's own PAW data, which differ from the ground state's."}, "notes": ["The gradients are for atoms at rest. Vzz is the tensor's principal value of largest size. A coupling is the size of eQVzz/h, for the isotope's tabulated quadrupole moment Q (Stone, IAEA, INDC(NDS)-0833, 2021). A site's number counts its element's sites in the structure's order.", "Spin–orbit coupling is left out, which can move the gradients at and beside Au. In our tests it moved some heavy elements' by next to nothing, and Bi's in Bi₂Se₃ by over half."], "caution": "Some of these results are doubtful; see the notes after them.", "structure": {"cell": {"a": 3.827, "c": 9.604}, "sites": [["Zr", "1a", 0, 0, 0], ["Nb", "1b", 0.5, 0.5, 0.4372], ["Au", "2c", 0.5, 0, 0.7175], ["Ge", "1a", 0, 0, 0.5114], ["Ge", "1b", 0.5, 0.5, 0.9256], ["Ge", "2c", 0.5, 0, 0.2264]], "relaxed_in": "r²SCAN", "starting_structure": "a calculated one from the Open Quantum Materials Database"}, "values": {"sites": {"Zr": {"Vzz_1e21_V_per_m2": 2.2, "asymmetry": 0.0, "isotope": "91Zr", "quadrupole_coupling_size_MHz": 9.35, "highest_NQR_line_MHz": 2.81}, "Nb": {"Vzz_1e21_V_per_m2": -2.8, "asymmetry": 0.0, "isotope": "93Nb", "quadrupole_coupling_size_MHz": 21.7, "highest_NQR_line_MHz": 3.61}, "Au": {"Vzz_1e21_V_per_m2": 13.8, "asymmetry": 0.0, "Vzz_axis": "along c", "isotope": "197Au", "quadrupole_coupling_size_MHz": 182, "highest_NQR_line_MHz": 91.0}, "Ge1": {"Vzz_1e21_V_per_m2": 13.1, "asymmetry": 0.0, "isotope": "73Ge", "quadrupole_coupling_size_MHz": 61.9, "highest_NQR_line_MHz": 10.3}, "Ge2": {"Vzz_1e21_V_per_m2": 18.3, "asymmetry": 0.0, "isotope": "73Ge", "quadrupole_coupling_size_MHz": 87.0, "highest_NQR_line_MHz": 14.5}, "Ge3": {"Vzz_1e21_V_per_m2": -11.7, "asymmetry": 0.07, "isotope": "73Ge", "quadrupole_coupling_size_MHz": 55.5, "highest_NQR_line_MHz": 9.25}}}, "ground_state": {"method": "r²SCAN", "program": "dft", "energy_above_hull_meV_per_atom": 109, "magnetic_order": "none"}, "notes_on_the_results": {"notes": ["By Löwdin's projections in the DFT code, Au's d orbitals hold 9.65 electrons, and dxy + dx²−y² − (dxz + dyz)/2 − dz² is +0.02, with z along the axis of Vzz. These counts move charge from anions to cations, so they compare only between sites with like neighbours, and to about 0.03 electron. A positive imbalance makes Vzz more positive, but uneven p orbitals, which aren't counted, often outweigh it.", "The gradient at Au is less sure than the known error says. Those of linear gold(I) were 11 to 38% too small, and those of square-planar gold(III) up to 1.9 mm/s off, most of all where the measured one is near zero.", "At Zr, Nb, Ge1, Ge2 and Ge3, a coarser mesh of k-points may change the gradient by up to a quarter, or by 0.04 × 10²¹ V/m² where it is small."]}, "run_times": {"this_property": ["r²SCAN single point with electric field gradients (8 atoms, 2,700 k-points): 2.0 min on 4 vCPUs (Intel Xeon).", "r²SCAN single point with electric field gradients on a coarser k-mesh as a check (8 atoms, 1,296 k-points): 43 s on 4 vCPUs (Intel Xeon).", "r²SCAN single point (8 atoms, 648 k-points): 58 s on 4 vCPUs (Intel Xeon).", "Together these used 15 vCPU-minutes."]}}